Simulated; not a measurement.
{"defect": "Ge in place of Si", "place": "3.0 Å into the amorphous SiO₂ from interface 2, the C face, (000-1), of 4H-SiC under SiO₂", "stack": "SiO₂ on the polar faces of 4H-SiC", "series": ["Ge on the Si site of amorphous SiO₂ in a stack of SiO₂ on the polar faces of 4H-SiC, by its depth at interface 2, the C face, (000-1), of 4H-SiC under SiO₂"], "model": "The clean cell has 282 atoms and is 11.1 × 11.1 Å in the plane. It repeats 15 Å of 4H-SiC and 11 Å of amorphous SiO₂, with no vacuum. In the plane the 4H-SiC has r²SCAN's lattice constant (a = 3.078 Å). The film is one small, fully bonded network of about 2.2 g/cm³, which stands in for the glass. Interface 1 has 11 Si–O bonds to the film, with one C adatom on three Si. Interface 2 has eight C–Si and three C–O bonds to the film. The cell is one of 48 networks that were annealed by switching bonds under a model of springs, with eight H atoms on chosen sorts of site. The learned potential PET-MAD relaxed the lowest, and r²SCAN chose among eight for a low energy, a clean gap, a small field in the channel and a usual density. The cell was aged until 47 anneals and pushes with PET-MAD proposed nothing that r²SCAN put 0.01 eV lower. r²SCAN then relaxed its atoms and its period. A real interface has many local structures, and this is only one.", "method": "Plane-wave PAW DFT in our DFT code, with waves that fade out about a cutoff of 510 eV and end at 561, the one k-point (¼, ¼, ¼) and 0.01 eV of Gaussian smearing. The meta-GGA r²SCAN and the screened hybrid HSE06 each relaxed all the atoms, at a fixed lattice. The learned potential PET-MAD, which knows no charge, relaxed 48 starts near this site and proposed 10 forms. Rough neutral single points, and then the relaxed states' orbitals, suggested which charges could be stable with the Fermi level between about -1.6 and 4.7 eV on HSE06's scale below. No charge past ±4 was tried, nor past ±2 in a cell that differs from the clean one only by an O atom or an added H. r²SCAN relaxed the likeliest forms, and some that were built by rule, with the charge 0, −1 or −2. In each charge that it held, it also relaxed any new form among the lowest two that another learned potential found from those forms and 32 or more distortions. That search had two rounds, whose starts and forms are counted together, repeats included. The second had more and other distortions, and handed up to twice as many forms to r²SCAN. HSE06 relaxed the lowest of them and further starts, with the charge 0, −1 or −2. Each charge's lowest state was then solved again, in every functional, with a free spin and a search for lower electronic states. A charge counts only if it stays at the defect. Its periodic images are removed by this study's own solution of Komsa and Pasquarello's model, with a Gaussian charge and a fitted dipole between layers of calculated permittivity, lined up at the far atoms. As a check, HSE06 relaxed each state again in a cell of twice the area, without that search. A layer's band edges are calculated apart, in the same functional on a k-mesh, and lined up by the potential at its inner atoms. They are the bulk material's, and lack a thin layer's confinement, though a monolayer's are those of the lone sheet. A crystal's have r²SCAN's shift from spin–orbit coupling, which nothing else has, and a glass's lie in the tails of its bands. No energy has vibrations or temperature.", "known_errors": "Against 10 measured levels of dangling bonds at Si and SiC under SiO₂, HSE06 was 0.58 eV off on average (28% of the gap). That failed our check, as it did no better between like cases than predicting no change. On Si its +1/0 levels were on average 0.31 eV too low (28%), and its 0/−1 levels 0.13 eV too high (12%). On SiC those of a C adatom over a second-layer C, which may not be the measured centre, were 2.01 eV too high (62%). On the hollow site, which was tried afterwards, its +1/0 level was 0.43 eV too low (13%), and its 0/−1 level 0.92 eV too high (28%). Against 46 measured levels of main-group defects in bulk crystals, placed in the middle of such stacks' channels, HSE06 gave a value for 43, and was 0.13 eV off on average (7% of the gap). That missed our marks, but beat predicting no change between like cases. Against 24 measured levels of transition metals placed likewise, HSE06 was 0.18 eV off on average (13% of the gap). That passed our check. Against 9 measured levels in insulators, which are less surely assigned, HSE06 gave a value for 7, and was 0.54 eV off on average (8% of the insulator's calculated gap), mostly too low. That missed our marks, but beat predicting no change between like cases. Against 36 measured valence offsets at insulators, HSE06 was 0.73 eV off on average (36% of their size), mostly too low. That missed our marks, but beat predicting no change between like cases. HSE06's isotropic hyperfine couplings were a median of 22% from 9 measured ones. That missed our marks, but beat predicting no change between like cases. This stack's HSE06 barrier for holes from 4H-SiC into amorphous SiO₂, at its (0001) face, is 0.64 eV (23%) under the median of 4 laboratories' measurements, which span 1.1 eV. This stack's HSE06 barrier for electrons from the valence edge of 4H-SiC into amorphous SiO₂, at its (0001) face, is 0.72 eV (12%) under one laboratory's measurement. A 4×4 k-mesh moved r²SCAN's formation energies of seven defects by up to 0.03 eV (about 1%) in a stack on Si that is 12 Å wide, and a Si vacancy's by 0.18 eV (about 5%) in one of 11 Å. The search for forms had one round unless the method says two, and it can miss a lower one, above all in a glass. After one round, a harder search put some charge over 0.1 eV lower in r²SCAN in 18 of 70 random defects, by 0.55 eV on average (19% of those formation energies) and up to 1.3. After two, a third round did so in 8 of 50 others, by 0.47 eV on average (23% of those formation energies) and up to 1.0. A state with fewer than two unpaired electrons had our DFT code's light search for lower electronic states, and its standard one lowered none of 180 such states. In 139 defects, VASP's r²SCAN levels on the same structures differed by 0.02 eV on average (0.8% of the first layer's HSE06 gap).", "notes": ["The defect may have further levels in its own layer's wider gap, since a charge whose orbital lies in the bands of 4H-SiC can't be kept on it here.", "At a level outside the gap of 4H-SiC, one of the two charges would in time give its carrier to those bands. It stays at the defect here, since this thin cell's gap is wider or its own atoms hold it."], "conventions": "Edges, levels and orbitals count from each functional's own valence edge of 4H-SiC, where that layer comes nearest to the defect. A formation energy has the Fermi level there, and exchanges atoms with Ge and Si. A solid element has its r²SCAN structure, a dense k-mesh, and no spin unless it's Cr, Mn, Fe, Co or Ni. Atoms keep their numbers in the clean stack. The near atoms' places count from the defect's centre, with z across the layers. Each is at its periodic image nearest that, so a bond may cross the cell's edge. An IAO charge is an atom's charge in our DFT code's intrinsic atomic orbitals. A distortion includes any shift of whole layers against each other, which so small a cell can exaggerate.", "the_site_in_the_clean_stack_in_HSE06": {"atoms": [{"atom": "Si210", "bonds_angstrom": ["O 1.601", "O 1.606", "O 1.629", "O 1.634"], "bond_angles_degrees": [100.7, 105.5, 107.5, 110.2, 115.1, 116.8], "iao_charge": 1.84}]}, "band_edges_eV": {"HSE06": {"4H-SiC": {"valence": 0.0, "conduction": 3.13}, "amorphous SiO₂": {"valence": -2.24, "conduction": 5.23}}, "HISS": {"4H-SiC": {"valence": 0.0, "conduction": 3.67}, "amorphous SiO₂": {"valence": -2.57, "conduction": 5.97}}, "TASK": {"4H-SiC": {"valence": 0.0, "conduction": 2.96}, "amorphous SiO₂": {"valence": -2.01, "conduction": 6.49}}, "r²SCAN": {"4H-SiC": {"valence": 0.0, "conduction": 2.6}, "amorphous SiO₂": {"valence": -1.81, "conduction": 4.55}}, "G₀W₀ from HSE06, in the bulk crystal, on HSE06's scale, with no like correction to the defect's levels": {"known_error": "G₀W₀'s edges aren't shown to be better than the hybrids'. It has no vertex terms or vibrations, its gap of Si is 1.41 eV, or 26% over the 1.12 measured at room temperature, and a start from r²SCAN made seven crystals' gaps 6 to 15% narrower.", "4H-SiC": {"valence": -0.68, "conduction": 3.01}}}, "lowest held charges as the Fermi level rises through the gap of 4H-SiC": {"HSE06": ["0"], "HISS": ["0"], "TASK": ["0"], "r²SCAN": ["0"]}, "charge_transition_levels": [{"charges": "0/−1", "eV": {"HSE06": 4.05, "HISS": 4.54, "TASK": 4.04, "r²SCAN": 3.46}, "against 4H-SiC": {"over the conduction edge": ["HSE06", "HISS", "TASK", "r²SCAN"]}, "in_HSE06": {"both_charges_can_be_the_lowest": false, "mass_weighted_distortion_angstrom_root_u": 5.8, "from the edges of 4H-SiC, eV": {"over_valence": 4.05, "under_conduction": -0.91}, "from the edges of amorphous SiO₂, eV": {"over_valence": 6.29, "under_conduction": 1.19}, "at the fixed atoms of charge −1": {"vertical_level_eV": 1.57, "relaxation_energy_eV": 2.48}, "eV in a cell of twice the area": 4.06}}, {"charges": "0/−2", "eV": {"HSE06": 3.92, "HISS": 4.42, "TASK": 3.84, "r²SCAN": 3.38}, "against 4H-SiC": {"over the conduction edge": ["HSE06", "HISS", "TASK", "r²SCAN"]}, "in_HSE06": {"both_charges_can_be_the_lowest": true, "mass_weighted_distortion_angstrom_root_u": 9.2, "from the edges of 4H-SiC, eV": {"over_valence": 3.92, "under_conduction": -0.78}, "from the edges of amorphous SiO₂, eV": {"over_valence": 6.16, "under_conduction": 1.32}, "eV in a cell of twice the area": 3.97}}, {"charges": "−1/−2", "eV": {"HSE06": 3.79, "HISS": 4.3, "TASK": 3.63, "r²SCAN": 3.31}, "against 4H-SiC": {"over the conduction edge": ["HSE06", "HISS", "TASK", "r²SCAN"]}, "in_HSE06": {"both_charges_can_be_the_lowest": false, "mass_weighted_distortion_angstrom_root_u": 3.7, "from the edges of 4H-SiC, eV": {"over_valence": 3.79, "under_conduction": -0.66}, "from the edges of amorphous SiO₂, eV": {"over_valence": 6.03, "under_conduction": 1.44}, "at the fixed atoms of charge −2": {"vertical_level_eV": 2.26, "relaxation_energy_eV": 1.53}, "eV in a cell of twice the area": 3.87}}], "U = E(q+1) + E(q−1) − 2E(q), in eV, by q": {"−1": {"HSE06": -0.26, "HISS": -0.24, "TASK": -0.41, "r²SCAN": -0.15}}, "charge_states": [{"charge": "0", "formation_energy_eV": {"HSE06": 3.73, "HISS": 3.88, "r²SCAN": 3.86}, "in_HSE06": {"net_spin_moment_mu_B": 0, "atoms": [{"atom": "Ge283", "bonds_angstrom": {"O263": 1.705, "O233": 1.721, "O240": 1.735, "O252": 1.744}, "bond_angles_degrees": [97.6, 105.6, 107.4, 109.2, 115.6, 119.3], "iao_charge": 1.72}], "new_bonds_angstrom": {"O233–Ge283": 1.72, "O240–Ge283": 1.74, "O252–Ge283": 1.74, "O263–Ge283": 1.7}, "largest_move_of_a_host_atom_angstrom": {"within 5 Å": 0.17, "beyond": 0.09}, "included_correction_for_periodic_images_eV": 0.0, "near_atoms_angstrom": {"Ge283": [0.0, 0.0, 0.0], "O263": [-0.84, 1.24, 0.81], "O233": [0.53, -0.86, 1.39], "O240": [1.42, 0.5, -0.87], "O252": [-1.22, -0.93, -0.82], "Si197": [-1.59, -0.77, -2.39], "O272": [-1.08, 0.72, -2.71], "H186": [-1.16, -1.07, 2.68], "Si204": [1.71, -1.85, 1.85], "Si213": [-2.0, 1.8, 1.75], "O258": [1.42, 1.72, 2.33], "Si192": [2.72, 0.75, -1.8], "O282": [3.09, -1.14, 1.33], "O262": [1.07, -3.27, 1.27], "O254": [-0.75, -1.95, -3.08], "O237": [-3.22, -1.39, 1.34], "O266": [-3.44, 1.16, 1.37]}}, "change of HSE06's formation energy in a cell of twice the area, eV": 0.0}, {"charge": "−1", "formation_energy_eV": {"HSE06": 7.78, "HISS": 8.42, "r²SCAN": 7.32}, "in_HSE06": {"net_spin_moment_mu_B": 1, "atoms": [{"atom": "Ge283", "bonds_angstrom": {"O233": 1.797, "O263": 1.836, "O252": 1.842, "O240": 1.926}, "bond_angles_degrees": [80.2, 90.9, 93.1, 100.5, 108.2, 158.1], "iao_charge": 1.24}], "new_bonds_angstrom": {"O233–Ge283": 1.8, "O240–Ge283": 1.93, "O252–Ge283": 1.84, "O263–Ge283": 1.84}, "largest_move_of_a_host_atom_angstrom": {"within 5 Å": 0.73, "beyond": 0.37}, "hirshfeld_spins": {"Ge283": 0.53, "O240": 0.15, "O263": 0.11}, "hyperfine_couplings_MHz": [{"atom": "Ge283", "isotope": "Ge-73", "isotropic": -832.5, "principal_values": [-863.6, -818.1, -815.9]}, {"atom": "O240", "isotope": "O-17", "isotropic": -169.9, "principal_values": [-217.9, -146.3, -145.6]}, {"atom": "O263", "isotope": "O-17", "isotropic": -121.0, "principal_values": [-157.4, -103.0, -102.6]}, {"atom": "O252", "isotope": "O-17", "isotropic": -40.5, "principal_values": [-63.3, -29.2, -28.9]}], "localised_orbitals": [{"eV": 2.38, "spin": "up", "filling": 1.0, "share_on_the_near_atoms": 0.95, "largest_shares": {"Ge283": 0.47, "O240": 0.16, "O263": 0.13, "O252": 0.07}}], "included_correction_for_periodic_images_eV": 0.16, "near_atoms_angstrom": {"Ge283": [0.03, 0.22, -0.03], "O233": [0.62, -0.83, 1.31], "O252": [-1.2, -0.9, -0.82], "O263": [-1.14, 0.72, 1.3], "O240": [1.7, 0.03, -0.95], "Si197": [-1.56, -0.79, -2.36], "O272": [-1.03, 0.68, -2.79], "H186": [-1.17, -1.0, 2.67], "Si204": [1.7, -1.84, 1.81], "O258": [1.35, 1.78, 2.33], "Si213": [-2.11, 1.78, 1.88], "Si192": [2.86, 0.63, -1.85], "O282": [3.16, -1.22, 1.37], "O262": [1.06, -3.29, 1.3], "O254": [-0.82, -2.0, -3.12], "O237": [-3.28, -1.35, 1.34], "O266": [-3.63, 1.31, 1.48]}}, "change of HSE06's formation energy in a cell of twice the area, eV": 0.01, "higher_forms_without_the_electronic_search": {"r²SCAN": [{"eV_higher": 0.07, "net_spin_moment_mu_B": 1, "new_bonds_angstrom": {"O233–Ge283": 1.82, "O240–Ge283": 1.9, "O252–Ge283": 1.98, "O263–Ge283": 1.78}}]}}, {"charge": "−2", "formation_energy_eV": {"HSE06": 11.57, "HISS": 12.71, "r²SCAN": 10.63}, "in_HSE06": {"net_spin_moment_mu_B": 0, "atoms": [{"atom": "Ge283", "bonds_angstrom": {"O233": 1.912, "O263": 1.956, "O252": 1.988, "O240": 2.257}, "bond_angles_degrees": [74.2, 82.3, 84.5, 95.7, 100.4, 156.3], "iao_charge": 0.81}], "new_bonds_angstrom": {"O233–Ge283": 1.91, "O240–Ge283": 2.26, "O252–Ge283": 1.99, "O263–Ge283": 1.96}, "largest_move_of_a_host_atom_angstrom": {"within 5 Å": 1.02, "beyond": 0.6}, "localised_orbitals": [{"eV": 2.97, "spin": "both", "filling": 1.0, "share_on_the_near_atoms": 0.94, "largest_shares": {"Ge283": 0.46, "O240": 0.18, "O263": 0.1, "O252": 0.08}}], "included_correction_for_periodic_images_eV": 0.63, "near_atoms_angstrom": {"Ge283": [0.04, 0.43, -0.03], "O233": [0.66, -0.7, 1.39], "O252": [-1.23, -0.9, -0.79], "O263": [-1.29, 0.59, 1.4], "O240": [1.96, -0.24, -1.0], "Si197": [-1.57, -0.81, -2.32], "Si204": [1.68, -1.79, 1.79], "O272": [-1.02, 0.63, -2.84], "H186": [-1.2, -0.96, 2.68], "O258": [1.29, 1.83, 2.35], "Si213": [-2.14, 1.76, 1.91], "Si192": [2.99, 0.51, -1.87], "O262": [1.03, -3.24, 1.29], "O282": [3.19, -1.27, 1.42], "O254": [-0.86, -2.04, -3.12], "O237": [-3.35, -1.35, 1.34], "O266": [-3.69, 1.38, 1.52]}}, "change of HSE06's formation energy in a cell of twice the area, eV": 0.1}], "to_add_to_HSE06's_formation_energies_eV": {"with Si from amorphous SiO₂ that is in equilibrium with the element O": -8.58}, "agreement_of_the_functionals": {"formation_energies_of_one_sign": "3 of 3"}, "run_times": ["r²SCAN relaxation in our DFT code (282 atoms): 48 s on 16 vCPUs (AMD EPYC).", "search of the defect's forms with the learned potential PET-MAD, 2 runs (282 atoms): 212 to 409 s each on 16 vCPUs (AMD EPYC, Intel Xeon).", "r²SCAN single point with a search for lower states in our DFT code (282 atoms): 100 s on 16 vCPUs (AMD EPYC).", "r²SCAN rough single points on the proposed forms in our DFT code, 4 runs (282 atoms): 28 to 114 s each on 16 vCPUs (AMD EPYC 9755, Intel Xeon 6975P-C).", "r²SCAN relaxation in our DFT code, 14 runs (282 atoms): 11 to 28 s each on one H100.", "relaxations with a learned potential, and not DFT, 4 runs (282 atoms): 7 to 11 s each on one shared H100.", "r²SCAN single point with a search for lower states in our DFT code, 4 runs (282 atoms): 11 to 16 s each on one H100.", "HSE06 relaxation in our DFT code (282 atoms): 221 s on 16 vCPUs (AMD EPYC).", "HSE06 single point with a search for lower states in our DFT code (282 atoms): 29 s on one H200.", "HSE06 relaxation in our DFT code, 6 runs (282 to 564 atoms): 13 to 60 s each on one H100.", "HSE06 single point with a search for lower states in our DFT code, 5 runs (282 atoms): 32 to 73 s each on one H100.", "HISS single point with a search for lower states in our DFT code, 3 runs (282 atoms): 72 to 79 s each on one H100.", "HISS single point with a search for lower states in our DFT code (282 atoms): 53 s on one H200.", "TASK single point with a search for lower states in our DFT code, 3 runs (282 atoms): 12 to 15 s each on one H100.", "TASK single point with a search for lower states in our DFT code (282 atoms): 84 s on 16 vCPUs (AMD EPYC).", "HSE06 relaxation in our DFT code (564 atoms): 32 s on one H200."]}